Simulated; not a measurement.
{"film": "amorphous Ga₂O₃", "defect": "one added H", "series": "Added H atoms in amorphous Ga₂O₃, from site to site", "method": "Plane-wave PAW DFT in our DFT code, at the one k-point (¼, ¼, ¼) and at the film's own fixed lattice. r²SCAN found the structures, with the middle of a smooth cutoff at 330 eV in the searches and then at 540 eV. HSE06, DD-PBE0 and HISS are single points at those structures, at 510 eV. DD-PBE0 has 1/ε∞ = 0.307 of exact exchange, by the film's calculated ε∞, and HISS is a double range-separated hybrid. An even number of electrons was relaxed without spin, and then tested for a lower magnetic state in r²SCAN, but in the hybrids only at saddles with a narrow gap. \"HSE06, relaxed\" is no single point, but has each structure converged again in HSE06. At each charge DFT relaxed starting structures about the site, and for a full shell that stayed there a learned potential proposed more. The lowest form at the site was taken, which needn't be the lowest in the cell. Where hops were searched, it then settled, step by step, into any lower minimum that it reaches with its electrons kept, either over less than 0.2 eV or, if that minimum is no hop away, by a way no higher than its lowest hop. Values are for the settled form unless they say otherwise. H was searched throughout one sphere, of radius 3.5 Å about an O, so its forms lie at different places. At +1 it's a hydroxyl. At −1 it was searched as H⁻ on metal, and separately as a hydroxyl beside two electrons that metals trap within 4.2 Å of the H, and a level takes the lower of those in each method unless it says otherwise. That second search mostly began by drawing two metals together as the O between them made way. It had no learned potential, hops or settling, so how fast its form arises is unknown, and charge 0 wasn't started from it. A formation energy has the Fermi level at the conduction edge, counts O from ½O₂ and H from ½H₂ at rest, and has Kumagai and Oba's correction for a charge's images. A level (q/q′) is the Fermi level at which those charges tie. Levels are counted from the same method's conduction edge in the perfect cell, with its atoms at rest, so a negative one is in the gap and a positive one in the band. That edge is at Γ, from a 2×2×2 mesh. Electrons that spread over more than a quarter of the atoms are the band's, and give no value. Atoms' shares and charges, lengths and harmonic wavenumbers are r²SCAN's. A free energy adds the ideal gas and three modes for each atom that comes or goes, and no other change in the film's vibrations or edges. To see whether the glass itself had relaxed, each full shell's form was undone, with any missing O put back in the best of up to 25 holes. A form one hop away wasn't, and may include such a gain. It's the end of one of the lowest few hops, and others may end lower. In, Ga and Zn count as bonded to O within 2.65, 2.35 and 2.5 Å, and to H within 2.45, 2.2 and 2.25. A bond to O is broken or made if it passes that by 0.15 Å on both sides. Coordinates are in Å from the O, the vacant site, the H or the middle of two H.", "film's_making": "The film is modelled by 8 cubic, periodic and stoichiometric cells of 180 atoms, with no surface and no hydrogen of their own. A learned potential cooled each from a melt, at 10 K/ps from 1,900 to 700 K, at no pressure. r²SCAN relaxed the cells to zero pressure, though a cube keeps a shear stress of about 1 GPa, and aged them: it put a vacancy (neutral, and +2) or a proton at each O, or a hydride beside each metal atom, relaxed, undid that and relaxed again, and kept any form that was over 0.04 eV lower with no O–O or metal–metal bond. A wider search can still find lower ones. A sputtered or ALD film isn't made so, and its structure may differ.", "known_errors": "At 34 sites r²SCAN's search was repeated with twice the effort and another seed. Of their 60 forms, 49 kept their energy within 0.05 eV. Seven came out lower, by up to 0.4 eV (about 30% of r²SCAN's gap), and four higher, by up to 0.75. Forms in five compositions were relaxed again in cells eight times as large, in r²SCAN at the lower cutoff and with no new search. Some bare vacancies then gave their electrons to the band, and fell by 0.4 to 1.5 eV (30% of r²SCAN's gap or more), so the small cell can hold forms that a film wouldn't. They were all three neutral ones whose filled level lay within 0.3 eV of the conduction edge, three of 13 from there to 0.7, and seven of nine at +1 within 0.6, but none of 13 deeper forms. With electrons kept at the defect, 39 levels moved by 0.05 eV (root mean square; 4% of that gap), and 81 formation energies by 0.06, but 20 others, in which more than five atoms move over 0.5 Å, by 0.18 (15%). At the same structures, 16 r²SCAN levels differed in VASP by 0.04 eV, and 40 formation energies by 0.07 (root mean squares; 3 and 5% of the gap). From each method's conduction edge, 29 levels lay on average 0.57 eV higher in r²SCAN than in the RPA with G₀W₀'s edge, and 0.40 higher in HSE06 (19 and 14% of G₀W₀'s gap). DD-PBE0's and HISS's differed from the RPA's by 2 and 5% of it (root mean squares), though their gaps are 17% wider. Those tests were made before the hydroxyl was searched at −1. With about twice the starts its energy stayed within 0.05 eV at 17 of 24 sites, fell at six, by up to 0.3 eV (about 25% of r²SCAN's gap), and rose at one, by 0.4. A site then also starts from the whole cell's other minima, which lowered about one in eight, by a median of 0.3 eV and up to 1.2. Others may be missed by as much. In cells eight times as large, 20 forms with two electrons trapped beside one H were relaxed again too. Five of the nine whose filled level lay over r²SCAN's conduction edge or within 0.3 eV of it gave them to the band, but none of 11 deeper ones. With their electrons kept, their levels moved by 0.05 eV (root mean square; 3% of r²SCAN's gap). With the hydroxyl, 13 r²SCAN levels differed in VASP by 0.02 eV (2% of the gap), and 11 lay on average 0.57 eV over the RPA's, HSE06's 0.36 over, DD-PBE0's 0.04 under and HISS's 0.06 over (19, 12, 1 and 2% of G₀W₀'s gap). The correction for images puts its whole charge at the H, which by a model of two point charges lowers its level by about 0.02 eV.", "lab_check": "We found no measured thermodynamic level or formation energy of this defect in an amorphous film, so those and their trends with composition are unchecked. r²SCAN and HSE06 make H a shallow donor in crystalline ZnO, In₂O₃ and β-Ga₂O₃, as H or muonium is observed to be, while DD-PBE0 and HISS put its (+1/−1) level 0.3 eV under β-Ga₂O₃'s conduction edge. In dense amorphous InGaZnO₄ each method makes the lowest H⁺ stabler than the lowest H⁻ up to the conduction edge, in all eight cells, and in HSE06 no neutral atom was stable at any of 58 sites, as measured carriers and muons imply. A hydroxyl beside two trapped electrons, which was searched after that check, is stabler than the cell's lowest H⁺ at the edge in one of them in DD-PBE0 and HISS, and in none in r²SCAN or HSE06. With no bar set, H⁻'s filled level there (at the 50 or so sites where it stood out from the valence band) was on average 27% shallower in HSE06 than a measured state that grows with H but may be OH's, and 3 to 6% deeper in HISS and DD-PBE0. Five of hydrogen's harmonic wavenumbers in crystalline ZnO and In₂O₃ were 5.3% from measured ones in r²SCAN (root mean square, with the stretches' anharmonicity taken out), which just misses our bar of 5%. HSE06's gap of amorphous InGaZnO₄ is 21% under measured ones, and DD-PBE0's and HISS's are 8 to 9% over.", "cell": {"atoms": "Ga72 O108", "side_Å": 12.96, "film's_density_g/cm³": 5.26}, "site": "cell 8, site 83, an O that was chosen at random, apart from its cell's others", "cell's_gap_eV": {"r²SCAN": 2.52, "HSE06": 3.67, "DD-PBE0": 4.97, "HISS": 4.71, "HSE06, relaxed": 3.71}, "calculated_static_permittivity_in_the_correction": 11.1, "charges": [{"charge": "+1", "starting_structures": "55, of which 11 went to another place or bonding", "hydrogen_is": "a hydroxyl", "hydrogen": [{"nearest_O_Å": 1.006, "next_O_Å": 1.54, "between_those_O_Å": 2.53, "nearest_O's_metals": "Ga at 1.83 Å (4 O), Ga at 1.94 Å (4 O)", "Bader_charge_e": 0.63}], "from_the_chosen_site_Å": 3.34, "film's_change": {"furthest_move": "O by 0.64 Å", "move_over_0.5_Å": "2 O and 1 Ga", "bonds_broken": "1 Ga–O", "bonds_made": "1 Ga–O"}, "atoms_within_3.5_Å_xyz": "H 0.00 0.00 0.00; O 0.22 0.86 0.47; O -0.56 -1.09 -0.94; Ga 0.13 0.42 2.25; O 0.21 0.94 -2.18; Ga -1.60 0.66 -1.64; Ga 1.06 1.96 -0.89; Ga 0.88 -0.93 -2.16; O -1.39 -0.64 2.31; O -2.69 0.98 -0.10; O 2.51 -0.43 -1.31; Ga -1.16 -2.63 -0.19; Ga -2.94 -0.30 1.16; O 2.15 -2.16 1.11; O 1.81 0.01 2.89; O 2.73 2.13 -0.11; O -2.89 -1.95 0.21", "H's_wavenumbers_cm⁻¹": [2868, 1421, 940], "formation_energy_eV": {"r²SCAN": 0.03, "HSE06": 0.27, "DD-PBE0": 0.79, "HISS": 0.66, "HSE06, relaxed": 0.3}, "of_which_the_images'_correction_in_r²SCAN_eV": 0.16, "to_add_for_a_free_energy_eV": {"for its H, against 0.05 bar of H₂": {"100 °C": 0.44}}}, {"charge": "0", "searched_without": "any start from the hydroxyl beside trapped electrons, which with one electron may be a form too, and the lowest", "starting_structures": "2, of which 1 gave electrons to the conduction band", "hydrogen_is": "a hydroxyl", "hydrogen": [{"nearest_O_Å": 1.005, "next_O_Å": 2.96, "between_those_O_Å": 2.87, "nearest_O's_metals": "Ga at 1.89 Å (4 O), Ga at 2.05 Å (5 O)", "Bader_charge_e": 0.46}], "trapped_electrons": {"of_the_highest_filled_level": "Ga with 3 O has 27% (and gains 0.54 e)"}, "from_the_chosen_site_Å": 4.09, "film's_change": {"furthest_move": "O by 0.83 Å", "move_over_0.5_Å": "2 O and 2 Ga", "bonds_broken": "2 Ga–O", "bonds_made": "3 Ga–O"}, "trapped_electrons'_Kohn–Sham_level_eV": {"r²SCAN": -0.77, "HSE06": -1.42, "DD-PBE0": -2.58, "HISS": -2.11, "HSE06, relaxed": -1.44}, "formation_energy_eV": {"r²SCAN": 1.51, "HSE06": 1.71, "DD-PBE0": 1.79, "HISS": 1.99, "HSE06, relaxed": 1.71}}, {"charge": "−1", "searched_as": "H⁻ on metal", "starting_structures": "45, of which 7 went to another place or bonding and 1 gave electrons to the conduction band", "hydrogen_is": "H on metal", "hydrogen": [{"nearest_O_Å": 2.245, "its_metals": "Ga at 1.51 Å (3 O)", "Bader_charge_e": -0.36}], "from_the_chosen_site_Å": 2.94, "film's_change": {"furthest_move": "O by 1.11 Å", "move_over_0.5_Å": "3 O and 1 Ga", "bonds_broken": "2 Ga–O", "bonds_made": "4 Ga–O"}, "atoms_within_3.5_Å_xyz": "H 0.00 0.00 0.00; Ga 0.53 1.36 -0.39; O -2.21 -0.07 0.39; Ga -1.50 -1.72 0.76; O -0.42 -2.32 -0.68; O 2.35 1.07 0.27; O -0.03 2.23 -1.89; O 2.44 -1.39 -1.10; O 0.56 2.88 0.79; O -0.60 -1.91 2.37; Ga 1.37 -2.77 -0.27; O 2.06 -1.96 1.25; O -0.41 -0.28 -3.08; Ga -1.07 -1.79 -2.37; Ga 3.19 -0.55 0.45", "H's_wavenumbers_cm⁻¹": [2171, 712, 466], "highest_filled_Kohn–Sham_level_with_over_8%_on_H,_where_near_or_over_the_valence_edge_eV": {"r²SCAN": -1.99, "HSE06": -3.01, "DD-PBE0": -4.26, "HISS": -3.94, "HSE06, relaxed": -3.04}, "formation_energy_eV": {"r²SCAN": 0.85, "HSE06": 0.74, "DD-PBE0": 0.24, "HISS": 0.5, "HSE06, relaxed": 0.71}, "of_which_the_images'_correction_in_r²SCAN_eV": 0.14, "to_add_for_a_free_energy_eV": {"for its H, against 0.05 bar of H₂": {"100 °C": 0.32}}}, {"charge": "−1", "searched_as": "a hydroxyl beside two trapped electrons", "starting_structures": "83, of which 41 went to another place or bonding, 2 trapped their charge elsewhere in the film and 1 gave electrons to the conduction band", "hydrogen_is": "a hydroxyl", "hydrogen": [{"nearest_O_Å": 1.0, "next_O_Å": 1.53, "between_those_O_Å": 2.52, "nearest_O's_metals": "Ga at 1.90 Å (5 O), Ga at 2.04 Å (6 O)", "Bader_charge_e": 0.62}], "trapped_electrons": {"of_the_highest_filled_level": "Ga with 3 O has 23% (and gains 0.64 e), Ga with 3 O has 19% (and gains 0.55 e)", "closest_of_those_metals": "Ga–Ga at 2.47 Å, against 3.32 in the perfect film"}, "from_the_chosen_site_Å": 1.42, "film's_change": {"furthest_move": "O by 2.55 Å", "move_over_0.5_Å": "4 O and 1 Ga", "bonds_broken": "2 Ga–O", "bonds_made": "3 Ga–O"}, "atoms_within_3.5_Å_xyz": "H 0.00 0.00 0.00; O -0.75 0.40 -0.53; O 1.26 -0.69 0.53; Ga 2.02 -0.52 -1.17; Ga -2.10 -0.90 -0.82; O -1.57 -1.63 0.99; Ga -0.23 0.60 -2.49; Ga -0.81 2.21 1.05; Ga 0.18 -2.17 1.41; O 0.70 -1.25 -2.27; O 1.57 1.10 -1.92; O 0.80 1.67 2.01; Ga 1.93 0.20 2.09; O -2.30 1.10 1.69; O 0.87 -1.25 2.88; O -2.24 0.13 -2.46; Ga -2.44 -0.69 2.34", "H's_wavenumbers_cm⁻¹": [2955, 1196, 1132], "trapped_electrons'_Kohn–Sham_level_eV": {"r²SCAN": -1.31, "HSE06": -2.07, "DD-PBE0": -3.22, "HISS": -2.76, "HSE06, relaxed": -2.09}, "formation_energy_eV": {"r²SCAN": 0.78, "HSE06": 0.52, "DD-PBE0": 0.01, "HISS": 0.23, "HSE06, relaxed": 0.51}, "of_which_the_images'_correction_in_r²SCAN_eV": 0.1, "to_add_for_a_free_energy_eV": {"for its H, against 0.05 bar of H₂": {"100 °C": 0.45}}, "relaxed_at_+1,_in_r²SCAN_at_the_lower_cutoff": {"over_the_form_given_at_+1_eV": 0.77, "film's_furthest_atom_from_its_first_place_Å": 2.0}}], "level_(+1/−1)_from_the_conduction_edge_eV": {"r²SCAN": 0.38, "HSE06": 0.13, "DD-PBE0": -0.39, "HISS": -0.22, "HSE06, relaxed": 0.11}, "that_level_with_each_form_at_−1_eV": {"searched as H⁻ on metal": {"r²SCAN": 0.41, "HSE06": 0.23, "DD-PBE0": -0.28, "HISS": -0.08, "HSE06, relaxed": 0.21}, "searched as a hydroxyl beside two trapped electrons": {"r²SCAN": 0.38, "HSE06": 0.13, "DD-PBE0": -0.39, "HISS": -0.22, "HSE06, relaxed": 0.11}}, "stable_charge_at_the_conduction_edge,_before_any_hop": {"r²SCAN": "+1", "HSE06": "+1", "DD-PBE0": "−1", "HISS": "−1", "HSE06, relaxed": "+1"}, "those_methods_agree_on_it": false, "notes": ["In the second form at −1, the film doesn't go back once the defect is undone, but in r²SCAN stays 1.01 eV over where it began."], "note_on_the_runs": "A run of rough relaxations has up to four, with the time of all and the steps of the longest.", "run_times": ["rough r²SCAN relaxations of a search, in our DFT code, 31 runs (180 to 181 atoms): 46 to 545 s each on 8 vCPUs (AMD EPYC).", "relaxations with a learned potential, and not DFT, 2 runs (181 atoms): 6 s each on one shared H100.", "r²SCAN relaxation and single point, in our DFT code, 8 runs (180 to 181 atoms): 219 to 843 s each on 8 vCPUs (AMD EPYC, Intel Xeon).", "single points in HSE06, DD-PBE0, HISS, with the search for lower states, in our DFT code, 4 runs (180 to 181 atoms): 40 to 130 s each on one H200.", "HSE06 relaxation and single point, in our DFT code, 4 runs (180 to 181 atoms): 26 to 62 s each on one H200.", "r²SCAN force constants by finite differences, in our DFT code, 3 runs (181 atoms): 289 to 1,802 s each on 8 vCPUs (AMD EPYC, Intel Xeon).", "the molecule H₂ in each method, in our DFT code (2 atoms): 47 s on one H200.", "rough r²SCAN relaxations of a search, in our DFT code, 23 runs (180 to 181 atoms): 180 to 3,246 s each on 4 vCPUs (AMD EPYC, Intel Xeon).", "single points in HSE06, DD-PBE0, HISS, with the search for lower states, in our DFT code (181 atoms): 43 s on one H100.", "HSE06 relaxation and single point, in our DFT code (181 atoms): 23 s on one H100.", "single points in r²SCAN, HSE06, DD-PBE0, HISS, with the search for lower states, in our DFT code (180 atoms): 123 s on one H200.", "single points in HSE06, with the search for lower states, in our DFT code (180 atoms): 40 s on one H200."]}